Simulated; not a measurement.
{"material": "amorphous Si₅₄B₂₃Ca₁₈Al₅ oxide", "nominal_atomic_percent": {"Al": 1.87, "B": 8.58, "Ca": 6.72, "O": 62.69, "Si": 20.15}, "how_its_cells_were_made": "The learned potential PET-MAD-S 1.6 cooled 6 melts of about 99 atoms (starting temperature 3900 to 4400 K) at 110 to 120 K/ps, with its pressure corrected to DFT's, to 45% of their starting temperature, and then to 300 K in a few ps. VASP, in r²SCAN+rVV10 without spin, then relaxed each glass's atoms and volume at 0 K. Springs kept the hot anions from pairing. So fast a quench leaves more disorder than a real glass has, and the composition may really crystallise or unmix.", "cell": "Number 2 of 6. One cell's values scatter about the glass's.", "atoms_in_the_cell": {"Al": 1, "B": 9, "Ca": 7, "O": 62, "Si": 20}, "structure": {"method": "A learned potential's quench, last relaxed in r²SCAN+rVV10 by our DFT code.", "cubic_cell_side_angstrom": 11.098, "positions_angstrom": {"Al": [[3.55, 6.81, 4.39]], "B": [[9.2, 6.53, 5.93], [7.41, 10.27, 1.83], [9.87, 0.34, 6.39], [1.29, 3.27, 7.5], [5.51, 7.09, 0.42], [9.59, 6.01, 3.67], [6.98, 1.5, 2.69], [5.73, 1.06, 8.69], [1.34, 7.27, 0.82]], "Ca": [[7.23, 7.25, 3.09], [6.98, 1.92, 6.07], [9.92, 0.42, 3.57], [4.2, 3.32, 6.59], [4.16, 0.89, 0.55], [3.07, 0.27, 8.55], [0.73, 10.75, 0.59]], "O": [[9.74, 10.14, 10.16], [0.88, 6.48, 7.17], [0.98, 6.09, 1.33], [10.99, 8.57, 8.51], [6.04, 6.78, 10.31], [6.51, 3.88, 9.43], [9.56, 3.17, 4.74], [5.58, 8.01, 7.99], [9.84, 7.09, 2.75], [8.96, 8.06, 0.55], [3.08, 8.47, 4.59], [8.46, 2.57, 10.83], [1.68, 4.02, 10.89], [9.7, 7.66, 6.49], [9.96, 10.88, 7.64], [2.95, 10.12, 0.71], [2.51, 1.63, 10.33], [3.22, 6.06, 2.81], [6.35, 4.1, 6.74], [1.75, 2.27, 4.51], [0.41, 3.66, 6.42], [0.83, 0.93, 2.47], [2.43, 10.96, 5.5], [7.43, 2.55, 3.49], [11.05, 1.96, 11.03], [10.33, 4.36, 0.58], [8.76, 0.52, 5.69], [3.27, 6.74, 8.2], [5.67, 1.55, 2.29], [7.51, 10.25, 0.44], [7.13, 1.33, 8.83], [3.37, 9.21, 7.09], [3.68, 9.01, 9.55], [5.0, 4.04, 2.64], [9.41, 5.28, 6.48], [8.7, 4.97, 2.97], [0.65, 2.91, 8.7], [8.63, 6.61, 4.7], [0.93, 8.89, 6.1], [10.04, 9.8, 2.25], [8.5, 3.51, 8.2], [3.09, 5.82, 5.75], [7.42, 6.15, 8.21], [9.54, 2.5, 2.13], [5.3, 6.41, 4.01], [5.15, 1.39, 7.5], [7.73, 8.58, 9.38], [0.47, 8.32, 0.99], [7.77, 0.45, 2.41], [5.7, 6.18, 1.44], [2.36, 4.3, 7.7], [2.5, 7.47, 0.16], [1.0, 10.78, 9.31], [2.07, 1.99, 7.02], [4.87, 8.26, 0.68], [5.06, 0.5, 9.7], [7.02, 9.31, 2.61], [1.12, 3.63, 2.34], [11.08, 0.71, 5.72], [3.27, 2.09, 2.45], [4.88, 2.33, 4.73], [10.73, 5.42, 4.32]], "Si": [[9.82, 2.84, 0.55], [2.36, 5.84, 7.19], [8.82, 3.41, 3.3], [2.45, 9.35, 5.74], [7.69, 2.73, 9.42], [7.17, 4.55, 8.02], [0.09, 7.88, 7.07], [10.74, 10.15, 8.85], [8.46, 9.26, 10.67], [1.68, 2.2, 2.89], [3.46, 8.77, 0.05], [1.27, 2.6, 10.16], [1.53, 1.21, 5.7], [3.98, 8.18, 8.2], [0.81, 4.55, 1.04], [10.4, 4.36, 5.55], [4.75, 5.63, 2.67], [6.72, 7.39, 8.97], [4.67, 2.56, 3.19], [10.09, 8.3, 1.74]]}}, "density": {"method": "The volume that VASP's r²SCAN+rVV10 gave after the learned potential's quench.", "known_error": "It was 4% from the measured density (root mean square) in 45 oxide glasses and dense films.", "g_per_cm3": 2.38}, "thermal_conductivity": {"method": "Calculated by the harmonic theory of Allen and Feldman, in r²SCAN+rVV10 without spin, by our plane-wave PAW DFT code. That relaxed the cell's atoms again at its volume, to 0.003 eV/Å, and found its force constants by perturbation theory, at 500 eV and Γ. They were interpolated to 4×4×4 wavevectors, with the long-ranged forces of the Born charges. A mode's diffusivity sums its couplings to the others by the heat flux, and we gave that sum's delta function a Gaussian's standard deviation of 1.5 meV, which is four spacings of the lower half of the modes. The modes have Bose–Einstein statistics, and the structure is frozen at every temperature. Anharmonicity, the long free paths of sound waves, any electrons' heat and a film's interfaces are left out.", "known_error": "It usually reads low, and it failed its check on films. For about 55 bulk oxide glasses at room temperature, it gave a median 0.8 of the measured value, and 0.65 to 1.1 for eight in ten. About a quarter of those were measured as diffusivities, which we multiplied by our own heat capacities. For 19 oxide and nitride films the median was 0.8 too, but that range was 0.5 to 1.6, and it predicted the changes between one laboratory's films no better than assuming none. In–Zn and In–Ga–Zn oxides read 0.45 to 0.75, and no oxide of Hf or Zr could be checked. Other temperatures are nearly unchecked, and the cold values can be much lower still, as Si₃N₄'s was at 100 K.", "at_300_k_w_per_m_k": 0.739, "along_x_y_and_z_at_300_k_w_per_m_k": [0.692, 0.73, 0.794], "by_temperature_w_per_m_k": {"100 K": 0.391, "150 K": 0.528, "200 K": 0.621, "250 K": 0.688, "300 K": 0.739, "400 K": 0.809, "500 K": 0.854, "600 K": 0.884}}, "dielectric_response": {"method": "Perturbation theory in r²SCAN+rVV10 by our DFT code, on a shifted 2×2×2 mesh, with the ions' part from the harmonic modes at Γ. One soft mode can dominate that part in a cell.", "known_error": "These weren't themselves checked against measurements. In 356 oxide cells both constants were a median 2% above those of a method in VASP, whose static constant erred by about 25% against measured oxides. That one was 1.6 to 1.8 times too high for five of nine films with much La or Zr, and only 0.4 to 0.6 of the four highest measured constants, those of Nb₂O₅, SrTa₂O₆, LaLuO₃ and a bismuth borate.", "electronic_dielectric_constant": 2.33, "static_dielectric_constant": 5.17, "mean_born_charges_e": {"Al": 2.48, "B": 2.28, "Ca": 2.33, "O": -1.65, "Si": 3.13}}, "run_times": ["r²SCAN+rVV10 relaxation, perturbation theory with a field and Allen–Feldman sums in our DFT code (99 atoms): 389 s on 16 vCPUs (AMD EPYC)."]}